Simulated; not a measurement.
{"formula": "CaSiO3", "space_group": "P2_1/c", "property": "effective masses", "method": {"name": "r²SCAN without spin–orbit coupling or phonons, as the bare bands' conductivity masses, averaged over each edge's carriers at 300 K", "program": "The DFT code and BoltzTraP2 26.3.1", "known_error": "We have no test on bands as narrow as its holes', whose masses depend strongly on the functional, and whose real carriers often hop as small polarons, while in our tests the electrons' masses of 12 semiconductors were 8% off HSE06's."}, "notes": ["A carrier's mass is the harmonic mean over directions.", "The distance to the next band is the least at one k-point, among the states within 0.1 eV of the edge.", "Values are capped at 50 mₑ. A heavier mass is only rough, and the interpolation's noise can make it far too light.", "Coordinates of k are in the reciprocal axes of the conventional cell.", "The remaining notes are on the crystal's structure and ground state.", "The gap in r²SCAN is typically 20 to 30% too narrow, by our tests."], "structure": {"cell": {"a": 7.075, "b": 7.32, "c": 15.417, "beta": 95.51}, "sites": [["Ca", "4e", 0.0289, 0.1246, 0.2527], ["Ca", "4e", 0.2601, 0.6266, 0.5998], ["Ca", "4e", 0.2632, 0.1218, 0.602], ["Si", "4e", 0.2306, 0.1584, 0.9075], ["Si", "4e", 0.2306, 0.5924, 0.9076], ["Si", "4e", 0.4434, 0.6238, 0.3015], ["O", "4e", 0.0346, 0.6392, 0.8494], ["O", "4e", 0.0358, 0.1124, 0.8479], ["O", "4e", 0.2337, 0.1223, 0.0092], ["O", "4e", 0.2369, 0.6278, 0.0099], ["O", "4e", 0.2725, 0.1242, 0.39], ["O", "4e", 0.2997, 0.6238, 0.2144], ["O", "4e", 0.3299, 0.1253, 0.201], ["O", "4e", 0.4063, 0.6967, 0.8644], ["O", "4e", 0.4076, 0.0556, 0.8642]], "relaxed_in": "r²SCAN", "starting_structure": "a measured one from the Crystallography Open Database"}, "values": {"electron_mass_mₑ": 0.51, "electron_masses_by_direction_mₑ": {"along b": 0.49, "at 8° from a": 0.5, "at 8° from the normal to the ab plane": 0.53}, "electron_density_of_states_mass_mₑ": 0.5, "effective_density_of_conduction_states_at_300_K_per_cm3": 8.9e+18, "conduction_bottom_at": "Γ", "distance_to_the_next_conduction_band_eV": 0.52, "hole_mass_mₑ": 17, "hole_masses_by_direction_mₑ": {"along b": 9.5, "normal to the ab plane": 18, "along a": "over 50"}, "hole_density_of_states_mass_mₑ": 15, "effective_density_of_valence_states_at_300_K_per_cm3": 1.5e+21, "valence_top_at": "near k = (0.48, 0.43, −0.01)", "distance_to_the_next_valence_band_eV": 0.0}, "ground_state": {"method": "r²SCAN", "program": "dft", "energy_above_hull_meV_per_atom": 0, "magnetic_order": "none"}, "notes_on_the_results": {"notes": ["Holes, whose edge lies at a point near k = (0.48, 0.43, −0.01): 9.47 mₑ along b, 17.8 normal to the ab plane and 59 along a, with a harmonic mean of 16.8. Their density-of-states mass, with all bands and valleys, is 15.3 mₑ. At the edge's own wavevector, the next band lies 0.02 eV lower. Among the states within 0.1 eV of the edge, that vertical distance falls to zero."]}, "run_times": {"this_property": ["r²SCAN single point with band energies, 7 runs (60 atoms, 18 k-points): from 13 s (bands at 1 k-point) to 3.2 min (bands at 320 k-points) on 16 vCPUs, summing to 11 min.", "BoltzTraP2, band interpolation and Boltzmann transport (60 atoms, 17 bands, 395 irreducible k-points): 12 s on 4 vCPUs (AMD EPYC).", "Together these used 2.8 vCPU-hours."]}}